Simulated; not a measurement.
{"formula": "InTaS2", "space_group": "P6_3/mmc", "property": "orbital make-up of the electronic states", "method": {"name": "r²SCAN, with Löwdin's projections of the states", "program": "our DFT code", "known_error": "In our tests on 61 crystals, our DFT code and VASP agreed within 0.05 eV on a centre and 1 point on a share nine times in ten, but another choice of orbitals often changes a share by 10 to 60% of itself, and typically moves a centre by 0.1 eV, or by 0.3 for an early metal's d and 0.7 for a metal's p."}, "notes": ["Our DFT code projects the states on free atoms' orbitals, made orthogonal by Löwdin's method, and our own script averages over energy, so counts and shares are approximate.", "A shell's centre is the mean energy of the middle 80% of its filled states, over all its element's atoms, and its marks are the means around their 10% and 90% points. Its count includes its share of the bonds, so a formally empty shell has one too.", "Energies are from the Fermi level, and states are counted down to −17 eV. A shell may have gaps between its marks, so its centre is a mean and needn't be a level. Weight in a distant band can pull a mark far out, and the centre too.", "Densities of states are of both spins, and are converged to about 5%, except beside narrow peaks and in dips. Those at the Fermi level are averaged over about 0.1 eV, so beside a steep edge they take in its tail.", "The rest of the states lies in shells that aren't named, such as most elements' outer s, or in no orbital, as between the atoms. Most metals' empty p shells aren't projected on, so their neighbours' counts and shares take in part of that weight.", "These states are calculated without spin–orbit coupling, which would split In 5p and Ta 5d.", "The remaining notes are on the crystal's structure and ground state.", "A crystal with this formula and space group has been made, but this one began from another, predicted structure, and needn't have the same arrangement of atoms."], "structure": {"cell": {"a": 3.314, "c": 17.609}, "sites": [["In", "2a", 0, 0, 0], ["Ta", "2c", "1/3", "2/3", 0.25], ["S", "4e", 0, 0, 0.1618]], "relaxed_in": "r²SCAN", "starting_structure": "a calculated one from the Alexandria database"}, "values": {"filled_shells": {"In 5s": {"electrons_per_atom": 1.3, "centre_eV": -4.7, "lower_mark_eV": -7.7, "upper_mark_eV": -0.8}, "In 5p": {"electrons_per_atom": 1.6, "centre_eV": null, "lower_mark_eV": null, "upper_mark_eV": -0.7}, "Ta 5d": {"electrons_per_atom": 4.0, "centre_eV": null, "lower_mark_eV": null, "upper_mark_eV": -0.4}, "S 3p": {"electrons_per_atom": 4.5, "centre_eV": -3.97, "lower_mark_eV": -6.1, "upper_mark_eV": -2.0}}, "states_at_the_fermi_level_per_eV_per_atom": 0.35, "mean_states_per_eV_per_atom_in_ranges_from_the_fermi_level": {"−1.5 to 0 eV": 0.36, "−0.3 to 0 eV": 0.47, "0 to 0.3 eV": 0.28, "0 to 1.5 eV": 0.17}, "shares_at_the_fermi_level_percent": {"Ta 5d": 50, "S 3p": 17, "In 5s": 14, "In 5p": 13, "the rest": 6}, "states_at_the_fermi_level_per_eV_per_atom_of_its_element": {"In 5s": 0.2, "In 5p": 0.18, "Ta 5d": 0.7, "S 3p": 0.12}}, "ground_state": {"method": "r²SCAN", "program": "our DFT code", "energy_above_hull_meV_per_atom": 0, "magnetic_order": "none"}, "notes_on_the_results": {"notes": ["Part of In 5p lies far down, among the s bands, which pull its lower mark down to −10.1 eV, and can pull its centre too, which comes out at −3.62 eV, so neither is given as a value.", "Part of Ta 5d lies far down, among the s bands, which pull its lower mark down to −9.8 eV, and can pull its centre too, which comes out at −3.26 eV, so neither is given as a value.", "Within 1.5 eV of the Fermi level the density of states, per eV and atom and averaged over about 0.1 eV, is highest (0.73) at −0.50 eV. It stays above half of that from −0.78 to −0.03 eV. Within 1.5 eV of the Fermi level it is lowest (0.11) at +1.15 eV."]}, "run_times": {"this_property": ["Our DFT code, r²SCAN single point with density of states (8 atoms, 432 k-points, 2,116-point k-mesh for the density of states): 25 s on 4 vCPUs (AMD EPYC)."]}}